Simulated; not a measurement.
{"formula": "K2MoI4O14", "space_group": "C2/c", "property": "spin–orbit splittings at the band edges", "method": {"name": "r²SCAN with spin–orbit coupling", "program": "dft", "known_error": "In our tests on 11 semiconductors with no atom heavier than tellurium, r²SCAN's split-off energies were typically 5% under the measured ones (in Carrier and Wei, arXiv:cond-mat/0403409), while its gaps are usually too narrow, and its spin splittings have had only one test against measurement (Sakano et al., arXiv:1205.3005)."}, "notes": ["The bands, and so the gap, were made self-consistent with spin–orbit coupling, with no atom moved.", "The crystal has an inversion, which with time reversal keeps every level twofold, so no band's spins are split.", "Coordinates of k are in the reciprocal axes of the conventional cell.", "The remaining notes are on the crystal's structure and ground state.", "In a wide-gap oxide of Ti, V, Nb, Ta, Mo or W, the gap in r²SCAN is typically 0 to 15% below the measured edge of absorption, by our tests."], "structure": {"cell": {"a": 12.906, "b": 6.155, "c": 17.608, "beta": 102.06}, "sites": [["K", "8f", 0.1841, -0.0039, 0.4639], ["Mo", "4e", 0, 0.8903, 0.25], ["I", "8f", 0.036, 0.4266, 0.5913], ["I", "8f", 0.2142, 0.4756, 0.3207], ["O", "8f", 0.0196, 0.1851, 0.8592], ["O", "8f", 0.0548, 0.3299, 0.9981], ["O", "8f", 0.107, 0.0613, 0.26], ["O", "8f", 0.11, 0.3937, 0.7468], ["O", "8f", 0.1369, 0.391, 0.3905], ["O", "8f", 0.1531, 0.2835, 0.5796], ["O", "8f", 0.2232, 0.2097, 0.1294]], "relaxed_in": "r²SCAN", "starting_structure": "a measured one from the Crystallography Open Database"}, "values": {"r²SCAN_gap_without_the_coupling_eV": 3.45, "r²SCAN_gap_with_the_coupling_eV": 3.42, "valence_top_at": "zone-boundary point k = (1, 0, 0)", "conduction_bottom_at": "near k = (0.01, 0.49, −0.02)", "valence_spin_splitting_meV": 0, "valence_spin_splitting_coefficient_α_eV_Å": 0, "conduction_spin_splitting_meV": 0, "conduction_spin_splitting_coefficient_α_eV_Å": 0}, "ground_state": {"method": "r²SCAN", "program": "dft", "energy_above_hull_meV_per_atom": 0, "magnetic_order": "none"}, "notes_on_the_results": {"notes": ["Without the coupling, neither edge is a threefold level that lies clear of the other bands, so no split-off energy is given."]}, "run_times": {"this_property": ["r²SCAN+SOC single point with band energies (42 atoms, 15 k-points, with a search for the band edges over many further k-points): 41 s on 16 vCPUs (AMD EPYC)."]}}